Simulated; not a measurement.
{"formula": "C4H6N10", "space_group": "P2_1/c", "property": "Bader charges", "method": {"name": "r²SCAN+rVV10, with Bader's analysis of the density", "program": "our DFT code", "known_error": "In our tests on over 100 crystals, our DFT code's and VASP's mean charges of an element differed by 0.01 e in the median, and by about 0.3 e at most, in perchlorates, where our DFT code's match a calculation with all the electrons."}, "notes": ["Sites are numbered by element in the order of the structure's list, and are given only where an element's atoms differ by 0.05 e or more.", "A Bader charge is not an oxidation state: in a salt it's usually smaller, and in an alloy it also counts how the atoms share the space.", "Our own script averages the atoms' charges, and gives any maximum of the density on a bond between two like atoms of a non-metal or metalloid to those atoms."], "caution": "The crystal's structure or ground state is in some doubt; see the notes after the results.", "values": {"mean_charges_e": {"C": 1.6, "H": 0.5, "N": -0.94}, "charges_of_unlike_sites_e": {"C1": 1.66, "C2": 1.53, "H1": 0.48, "H2": 0.56, "H3": 0.46, "N1": -0.72, "N2": -0.87, "N3": -1.28, "N4": -0.56, "N5": -1.27}, "mean_basin_volumes_Å3": {"C": 4.9, "H": 2.8, "N": 13.9}}, "structure": {"cell": {"a": 3.461, "b": 12.066, "c": 8.725, "beta": 105.26}, "sites": [["C", "4e", 0.2222, 0.215, 0.3727], ["C", "4e", 0.2764, 0.1112, 0.8863], ["H", "4e", 0.0729, 0.0532, 0.3286], ["H", "4e", 0.217, 0.7244, 0.3603], ["H", "4e", 0.3599, 0.0839, 0.5165], ["N", "4e", 0.0186, 0.1283, 0.7455], ["N", "4e", 0.0131, 0.7397, 0.7616], ["N", "4e", 0.2678, 0.1055, 0.4006], ["N", "4e", 0.3751, 0.0039, 0.9322], ["N", "4e", 0.4121, 0.2051, 0.9688]], "relaxed_in": "r²SCAN+rVV10", "starting_structure": "a measured one from the Crystallography Open Database"}, "ground_state": {"method": "r²SCAN+rVV10", "program": "our DFT code", "energy_above_hull_meV_per_atom": 182, "magnetic_order": "none"}, "notes_on_the_results": {"notes": ["The remaining notes are on the crystal's structure and ground state.", "In our tests on crystals of molecules, so narrow a gap in r²SCAN+rVV10 was typically 25 to 40% narrower than HSE06's, which may itself be too narrow."]}, "run_times": {"this_property": ["Our DFT code, r²SCAN+rVV10 single point with Bader charges (40 atoms, 132 k-points): 18 s on 16 vCPUs (AMD EPYC)."]}}